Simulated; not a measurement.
{"title": "HCl turning OH into H₂O, on amorphous InGaZnO₄ with 6.9 OH per nm², with its Cl going to Ga", "sort": "an anion's removal by an acid", "process": "chemical etching, by neutral molecules or atoms in a vacuum, with no ions, light or solvent", "equation": "*Ga + *OH + HCl(g) → *Ga–Cl + H₂O(g)", "notation": "A star marks an atom that is bound to the rest of the solid, a dot a dangling bond, and (g) one molecule or atom in the gas.", "surface": "amorphous InGaZnO₄ with 6.9 OH per nm².", "molecules": ["HCl, hydrogen chloride"], "series": [{"series": "A molecule parts over two of the surface's atoms (the proton's relay: none; the surface: amorphous InGaZnO₄ with 6.9 OH per nm²; the atoms to which its halves are drawn: Ga and OH)", "what_changes": "the etchant", "here": "HCl"}, {"series": "A molecule parts over two of the surface's atoms (the etchant: HCl; the surface: amorphous InGaZnO₄ with 6.9 OH per nm²; the atoms to which its halves are drawn: Ga and OH)", "what_changes": "the proton's relay", "here": "none"}, {"series": "A molecule parts over two of the surface's atoms (the etchant: HCl; the proton's relay: none; the atoms to which its halves are drawn: a cation and OH)", "what_changes": "the surface and its site", "here": "amorphous InGaZnO₄ with 6.9 OH per nm²; Ga and OH"}], "method": {"slab": "The slab was cut from a glass that the learned potential PET-MAD-S 1.6 quenched from the melt, and that r²SCAN+rVV10 relaxed to zero stress. Its lower part is held, and carries three split water molecules. That potential placed the water, and annealed the slab, and r²SCAN+rVV10 then chose among several forms. For this record DFT relaxed all but the 49 held atoms of the slab's 105 (Ga₁₂In₁₂Zn₁₂H₁₄O₅₅), in a periodic cell of 10.83 by 10.76 Å at 88° (1.16 nm²) that is 27.5 Å high.", "dft": "Plane-wave PAW DFT, with a cutoff of 540 eV (around which the plane waves fade out), the Γ point alone, Gaussian smearing of 0.01 eV and a dipole correction. Each gas is one molecule in a box, at the same cutoff. Structures were converged on r²SCAN+rVV10's own forces, to 0.03 eV/Å unless a doubt says otherwise, by our optimiser, in which a learned potential only chooses the next point. Each energy is then a single point with a search for lower electronic states, magnetic ones included. The values in HSE06-D3(BJ), rev-vdW-DF2, RPBE and ωB97M-V are such single points on r²SCAN+rVV10's structures, and not those methods' own minima or saddles. RPBE has no dispersion term, so can put a state that dispersion binds, as it does a large adsorbed molecule, far too high.", "search": "Paths were searched with the potential PET-MAD (PET-MAD-S 1.6, learned from r²SCAN without spin), with D3(BJ) added. From 11 choices of reacting atoms it relaxed 176 poses with the bonds half made, tried to climb from 31 of them to saddles, and drove the bonds from 16 other starts, and found 14 paths, repeats included. The choices were of these sorts: over two bonded atoms; over two atoms that aren't bonded. One of the lowest paths was then tried in DFT. A lower path, or another reaction altogether, may exist. Any barrier between the gas and the path's start wasn't searched for in DFT. Beside those counts, a second search from 40 new starts, with another learned potential, offered DFT two further paths. The lowest product was also sought by a second search, from new starts.", "zero_point_terms": "They are harmonic, from the vibrations of 8 atoms at and around the reacting bonds, with all the others held."}, "known_errors": ["This sort of step hasn't been checked against measurements. Where 17 saddles from the same search were set against experiments, mostly for small molecules on silicon and metals, r²SCAN+rVV10's energy from the gas was off by 0.38 eV on average (70% of their mean size), and too low in 16.", "In a random 44 steps with a whole barrier, a harder search from another seed moved that by a mean 0.04 eV (3%), and lowered no highest saddle by over 0.05 eV, but in two it found only a barrier 0.3 or 0.5 eV (5 or 48%) higher. Of eight with a partial or stray path, it lowered one by 1.05 eV (75% of those barriers' mean). Of 11 with no barrier, it gave a saddle in one. ", "Energies are electronic ones, extrapolated to no smearing, with no zero-point, thermal or entropy terms and no spin–orbit coupling. They hold for this slab and coverage, and the slab's size wasn't varied for this case."], "doubts": ["This is one patch of 1.2 nm² of one glass, whose sites differ from each other and from other patches'."], "reacting_bonds": {"mechanism_searched": "The molecule's Cl goes to Ga. Its H goes to OH, which leaves as H₂O.", "site_and_mechanism": "over two bonded atoms", "bonds_to_form": ["Ga81–Cl106", "O66–H107"], "bonds_to_break": ["Cl106–H107"], "bonds_free_to_break_or_stay": ["O66–Ga81"]}, "outcome": "No barrier was found along this path. DFT followed it downhill to the reacted state. It starts 0.17 eV below the reactants apart, with the gas's nearest atom 2.6 Å from one of the surface's. The gas can also stay whole, as the adsorbed complex, and the barrier from that is unknown. The step's largest rise is from the path's end to the products apart.", "values": [{"quantity": "barrier from the path's start to its end", "definition": "No saddle was found, in r²SCAN+rVV10. The other methods didn't test that.", "eV": {"r²SCAN+rVV10": 0.0}}, {"quantity": "largest rise", "definition": "Each method's own largest rise from one state to a later one, between the reactants and the products, among the states that it calculated. In r²SCAN+rVV10 it's from the path's end to the products apart.", "eV": {"r²SCAN+rVV10": 0.7, "HSE06-D3(BJ)": 0.55, "rev-vdW-DF2": 0.54, "RPBE": 0.01, "ωB97M-V": 0.63}, "agreement": "The slab's 4 methods with dispersion span 0.16 eV, or 23% of r²SCAN+rVV10's value.", "zero_point_term_to_add_eV": {"r²SCAN+rVV10": -0.11}}, {"quantity": "adsorption energy", "definition": "The energy of the adsorbed complex less that of the reactants apart. It's negative where the gas binds, before it reacts. Only places near the reacting sites were searched.", "eV": {"r²SCAN+rVV10": -0.48, "HSE06-D3(BJ)": -0.48, "rev-vdW-DF2": -0.43, "RPBE": -0.04, "ωB97M-V": -0.38}, "agreement": "The slab's 4 methods with dispersion agree on the sign, and span 0.10 eV, or 21% of r²SCAN+rVV10's value. RPBE, without dispersion, has the same sign as r²SCAN+rVV10.", "zero_point_term_to_add_eV": {"r²SCAN+rVV10": 0.05}}, {"quantity": "reaction energy", "definition": "The energy of the products apart less that of the reactants apart. It's negative where the step releases energy. The surface after was relaxed from this path's end, and may not be in its lowest form.", "eV": {"r²SCAN+rVV10": -0.75, "HSE06-D3(BJ)": -0.85, "rev-vdW-DF2": -0.76, "RPBE": -0.83, "ωB97M-V": -0.78}, "agreement": "The slab's 4 methods with dispersion agree on the sign, and span 0.10 eV, or 13% of r²SCAN+rVV10's value. RPBE, without dispersion, has the same sign as r²SCAN+rVV10.", "zero_point_term_to_add_eV": {"r²SCAN+rVV10": 0.05}}, {"quantity": "reaction energy before anything leaves", "definition": "The energy of the path's end less that of the reactants apart.", "eV": {"r²SCAN+rVV10": -1.45, "HSE06-D3(BJ)": -1.4, "rev-vdW-DF2": -1.29, "RPBE": -0.84, "ωB97M-V": -1.41}, "agreement": "The slab's 4 methods with dispersion agree on the sign, and span 0.16 eV, or 11% of r²SCAN+rVV10's value. RPBE, without dispersion, has the same sign as r²SCAN+rVV10.", "zero_point_term_to_add_eV": {"r²SCAN+rVV10": 0.16}}, {"quantity": "desorption energy of what leaves", "definition": "The energy of the products apart less that of the path's end. It includes the surface's relaxation afterwards, and no barrier to it was searched for.", "eV": {"r²SCAN+rVV10": 0.7, "HSE06-D3(BJ)": 0.55, "rev-vdW-DF2": 0.54, "RPBE": 0.01, "ωB97M-V": 0.63}, "agreement": "The slab's 4 methods with dispersion agree on the sign, and span 0.16 eV, or 23% of r²SCAN+rVV10's value.", "zero_point_term_to_add_eV": {"r²SCAN+rVV10": -0.11}}], "notes": ["A separate search over sites and conformers found no product of this equation alone that lies more than 0.05 eV below this path's."], "states": {"about": "All of these are r²SCAN+rVV10's, unless a key names another method. An atom's number is its place in the cell, and a bonded neighbour is any atom within about 1.3 times the sum of the covalent radii, which at a saddle can be a mere contact. Energies count from the surface before the step, with any arriving gas far away. Stiff vibrations are the harmonic ones above 1300 cm⁻¹, of the atoms around the reacting bonds alone. A slab's gap and edges are those of the whole thin slab at its k-points, surface states and underside included, so they aren't the material's own. Where a molecule has no bound empty level, its LUMO is a state of its box. The dipole is the whole cell's, and is positive where its positive end is on top.", "in_order": [{"state": "the surface before the step", "is": "a minimum", "lengths_Å": {"O66–Ga81": 1.78}, "stiff_vibrations_per_cm": [3726], "bonded_neighbours_Å": {"O66": "H102 0.97, Ga81 1.78", "Ga81": "O66 1.78, O79 1.85, O67 1.86, O69 1.90"}, "bader_charges_e": {"O66": -1.24, "Ga81": 1.92}, "gap_eV": {"r²SCAN+rVV10": 1.91, "HSE06-D3(BJ)": 3.06}, "band_edges_from_the_vacuum_eV": {"r²SCAN+rVV10": {"highest_filled": -5.87, "lowest_empty": -3.96}, "HSE06-D3(BJ)": {"highest_filled": -6.7, "lowest_empty": -3.64}}, "dipole_e_Å": -0.32}, {"state": "the arriving gas", "is": "a molecule of HCl", "lengths_Å": {"Cl106–H107": 1.28}, "stiff_vibrations_per_cm": [2974], "bonded_neighbours_Å": {"Cl106": "H107 1.28", "H107": "Cl106 1.28"}, "bader_charges_e": {"Cl106": -0.29, "H107": 0.29}, "homo_lumo_gap_eV": {"r²SCAN+rVV10": 7.77, "HSE06-D3(BJ)": 8.29}}, {"state": "the adsorbed complex", "is": "a minimum off the path, the lowest that was found with the gas whole, which may lie at another site", "energy_eV": -0.48, "lengths_Å": {"Cl106–H107": 1.33, "H107–O82": 1.67, "Cl106–H105": 2.28}, "stiff_vibrations_per_cm": [2235, 3733], "bonded_neighbours_Å": {"O82": "H96 0.96, Ga84 2.01, In63 2.16", "H105": "O76 0.97", "Cl106": "H107 1.33", "H107": "Cl106 1.33"}, "bader_charges_e": {"O82": -1.24, "H105": 0.61, "Cl106": -0.44, "H107": 0.41, "sum over the atoms from the gas": -0.03}, "gap_eV": {"r²SCAN+rVV10": 1.92, "HSE06-D3(BJ)": 3.06}, "dipole_e_Å": -0.46}, {"state": "the path's start", "is": "no minimum, but the point from which DFT's free relaxation began, as the potential's search placed it", "energy_eV": -0.17, "lengths_Å": {"Ga81–Cl106": 4.53, "O66–H107": 2.63, "Cl106–H107": 1.28, "O66–Ga81": 1.79}}, {"state": "the path's end", "is": "a minimum", "energy_eV": -1.45, "lengths_Å": {"Ga81–Cl106": 2.2, "O66–H107": 0.96, "Cl106–H107": 2.8, "O66–Ga81": 2.35}, "stiff_vibrations_per_cm": [1663, 3087, 3820], "bonded_neighbours_Å": {"O66": "H107 0.96, H102 1.00, Ga81 2.35", "Ga81": "O67 1.85, O69 1.89, O79 1.91, O66 2.35, Cl106 2.20", "Cl106": "Ga81 2.20", "H107": "O66 0.96"}, "bader_charges_e": {"O66": -1.23, "Ga81": 1.89, "Cl106": -0.65, "H107": 0.59}, "gap_eV": {"r²SCAN+rVV10": 1.92, "HSE06-D3(BJ)": 3.06}, "dipole_e_Å": -0.14}, {"state": "the surface after the step", "is": "a minimum", "lengths_Å": {"Ga81–Cl106": 2.15}, "bonded_neighbours_Å": {"Ga81": "O67 1.83, O79 1.86, O69 1.88, Cl106 2.15", "Cl106": "Ga81 2.15"}, "bader_charges_e": {"Ga81": 1.86, "Cl106": -0.62}, "gap_eV": {"r²SCAN+rVV10": 1.86, "HSE06-D3(BJ)": 3.01}, "band_edges_from_the_vacuum_eV": {"r²SCAN+rVV10": {"highest_filled": -6.02, "lowest_empty": -4.15}, "HSE06-D3(BJ)": {"highest_filled": -6.84, "lowest_empty": -3.83}}, "dipole_e_Å": -0.45}, {"state": "the leaving gas", "is": "a molecule of H₂O", "lengths_Å": {"O66–H107": 0.96}, "stiff_vibrations_per_cm": [1642, 3810, 3912], "bonded_neighbours_Å": {"O66": "H107 0.96, H102 0.96", "H107": "O66 0.96"}, "bader_charges_e": {"O66": -1.13, "H107": 0.57}, "homo_lumo_gap_eV": {"r²SCAN+rVV10": 7.22, "HSE06-D3(BJ)": 7.97}}]}, "structures": {"about": "Positions in Å of the reacting groups and the atoms that hold them, with the vacuum along +z. The minima and saddles are r²SCAN+rVV10's. The slab is periodic in its plane, so two bonded atoms may be printed a cell apart.", "the path's start": "O66 7.10 6.21 17.71; O67 8.36 7.90 15.47; O69 10.30 6.68 16.96; O79 9.09 4.91 15.62; Ga81 8.47 6.39 16.56; H102 6.60 7.05 17.70; Cl106 8.19 5.14 20.91; H107 7.25 5.74 20.28", "the path's end": "O66 8.05 7.90 18.35; O67 8.33 7.87 15.50; O69 10.31 6.65 16.97; O79 9.14 4.99 15.48; Ga81 8.48 6.39 16.59; H102 7.25 8.40 18.04; Cl106 6.76 5.29 17.44; H107 7.75 7.35 19.08"}, "run_times": ["search for the step's paths with the learned potential PET-MAD and D3(BJ) (107 atoms): 5,767 s on 16 vCPUs (AMD EPYC).", "starts for a second search with the learned potential PET-MAD and D3(BJ) (107 atoms): 461 s on 8 vCPUs (AMD EPYC).", "searches for saddles and their ends with a learned potential, and not DFT (107 atoms): 124 s on one shared H100.", "single points on a second search's paths with the learned potential PET-MAD and D3(BJ) (107 atoms): 152 s on 4 vCPUs (AMD EPYC).", "r²SCAN+rVV10 relaxation, with the learned potential PET-MAD choosing the steps, 11 runs (104 to 107 atoms): 40 to 225 s each on 16 vCPUs (AMD EPYC, Intel Xeon).", "r²SCAN+rVV10 single point, with a search for lower electronic states, 13 runs (104 to 107 atoms): 50 to 135 s each on 16 vCPUs (AMD EPYC, Intel Xeon).", "r²SCAN+rVV10 relaxation of a molecule in the DFT code, with the learned potential PET-MAD choosing the steps, 2 runs (2 to 3 atoms): 11 to 27 s each on 8 vCPUs (AMD EPYC).", "r²SCAN+rVV10 single point of a molecule in the DFT code, with a search for lower electronic states, 2 runs (2 to 3 atoms): 15 to 27 s each on 8 vCPUs (AMD EPYC).", "r²SCAN+rVV10 search for saddles and their ends in the DFT code, with the learned potential PET-MAD choosing the steps (107 atoms): 352 s on 16 vCPUs (AMD EPYC).", "search for the lowest product with the learned potential PET-MAD and D3(BJ) (107 atoms): 361 s on 16 vCPUs (AMD EPYC).", "first guesses at the step's saddles with the learned potential PET-MAD and D3(BJ) (107 atoms): 376 s on 16 vCPUs (AMD EPYC).", "relaxations with a learned potential, and not DFT (104 atoms): 41 s on one shared H100.", "checks of the proposed structures with the learned potential PET-MAD and D3(BJ) (107 atoms): 35 s on 8 vCPUs (AMD EPYC).", "relaxations with the learned potential PET-MAD and D3(BJ) (104 atoms): 84 s on 8 vCPUs (AMD EPYC).", "rev-vdW-DF2 single point of a molecule in the DFT code, with a search for lower electronic states, 2 runs (2 to 3 atoms): 12 to 21 s each on 8 vCPUs (AMD EPYC, Intel Xeon).", "RPBE single point of a molecule in the DFT code, with a search for lower electronic states, 2 runs (2 to 3 atoms): 6 to 13 s each on 8 vCPUs (AMD EPYC).", "HSE06-D3(BJ) single point of a molecule in the DFT code, with a search for lower electronic states, 2 runs (2 to 3 atoms): 14 to 22 s each on 8 vCPUs (AMD EPYC).", "ωB97M-V single point of a molecule in the DFT code, with a search for lower electronic states, 2 runs (2 to 3 atoms): 33 to 67 s each on 8 vCPUs (AMD EPYC, Intel Xeon).", "rev-vdW-DF2 single point, with a search for lower electronic states (105 atoms): 46 s on 16 vCPUs (AMD EPYC).", "RPBE single point, with a search for lower electronic states (105 atoms): 43 s on 16 vCPUs (AMD EPYC).", "HSE06-D3(BJ) single point, with a search for lower electronic states (105 atoms): 13 s on one H200.", "ωB97M-V single point, with a search for lower electronic states (105 atoms): 23 s on one H200.", "rev-vdW-DF2 single points on 3 structures in the DFT code, with a search for lower electronic states (107 atoms): 220 s on 16 vCPUs (AMD EPYC).", "RPBE single points on 3 structures in the DFT code, with a search for lower electronic states (107 atoms): 105 s on 16 vCPUs (Intel Xeon).", "HSE06-D3(BJ) single points on 3 structures in the DFT code, with a search for lower electronic states (107 atoms): 63 s on one H200.", "ωB97M-V single points on 3 structures in the DFT code, with a search for lower electronic states (107 atoms): 85 s on one H200.", "r²SCAN+rVV10 force constants by finite differences in the DFT code, 4 runs (104 to 107 atoms): 293 to 824 s each on 16 vCPUs (AMD EPYC, Intel Xeon).", "r²SCAN+rVV10 force constants by finite differences in the DFT code, 2 runs (2 to 3 atoms): 27 to 83 s each on 8 vCPUs (AMD EPYC)."]}